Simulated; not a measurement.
{"formula": "Na5V2N5", "space_group": "C2/m", "property": "relaxed structure and formation energy", "method": {"name": "r²SCAN", "program": "dft", "known_error": "On compounds other than oxides and halides in our tests, it missed measured formation enthalpies by 0.06 eV per atom and volumes by 1.6% on average. Its competing phases and elements may have used any of our builds. Put on one zero, their energies agreed within 0.13 meV per atom in nine of ten, but about one magnetic run in fifty ended in another state."}, "notes": ["A learned potential took the relaxation's first steps, and DFT finished it. No distortion of lower symmetry was looked for, except any that an order of spins or orbitals brings, so the crystal may be unstable against one.", "The hull is built from a list of measured and predicted phases of these elements, in the same method. Most of those were relaxed by a learned potential and then loosely by DFT, which in a few left the potential's cell as it was.", "In our tests the cohesive energies of 22 transition metals missed by 0.4 eV per atom on average, and a compound carries its elements' errors in proportion.", "A label such as Na1 counts that element's sites, in the structure's order.", "The formation energy is relative to bcc Na, bcc V and N₂ molecules.", "Our list of phases has no other structure of this formula, so none was compared.", "The gap in r²SCAN is typically 20 to 30% too narrow, by our tests."], "values": {"formation_energy_eV_per_atom": -0.683, "energy_above_hull_meV_per_atom": 0, "cohesive_energy_eV_per_atom": 3.91, "band_gap_eV": 1.75, "gap_is_direct": false, "least_direct_gap_eV": 2.12, "density_g_per_cm3": 3.19, "volume_Å3_per_atom": 12.45, "magnetic_order": "none", "dimensions_of_bonding": 3, "is_polar": false, "nearest_neighbours_Å": {"V–N": 1.7, "Na–N": 2.4}, "neighbours": {"Na1": "6 N (4 at 2.52 and 2 at 2.56 Å)", "Na2": "7 N at 2.40 to 3.02 Å, 1 Na at 2.49 Å and 4 V (2 at 2.99 and 2 at 3.07 Å)", "Na3": "5 N (2 at 2.40, 1 at 2.51 and 2 at 2.65 Å) and 1 Na at 2.49 Å", "V": "4 N (1 at 1.70, 1 at 1.85 and 2 at 1.91 Å), 7 Na at 2.99 to 3.07 Å and 2 V at 3.19 Å [VN₄ tetrahedron, uneven bonds, angles 107 to 113°]", "N1": "2 V at 1.85 Å (180° apart) and 4 Na at 2.40 Å", "N2": "2 V at 1.91 Å (113° apart) and 6 Na at 2.51 to 2.79 Å", "N3": "1 V at 1.70 Å and 7 Na (5 at 2.40 to 2.52 and 2 at 3.02 Å)"}, "lowest_mixture_of_other_formulas": [{"formula": "Na3V2N4", "space_group": "C2/c", "share_of_atoms": 0.75, "formation_energy_eV_per_atom": -0.833, "structure_is_from": "Alexandria"}, {"formula": "NaN2", "space_group": "P4/mmm", "share_of_atoms": 0.125, "formation_energy_eV_per_atom": -0.142, "structure_is_from": "OQMD"}, {"formula": "Na", "share_of_atoms": 0.125}], "energy_above_that_mixture_meV_per_atom": -40}, "structure": {"cell": {"a": 11.066, "b": 3.188, "c": 8.768, "beta": 105.04}, "sites": [["Na", "2a", 0, 0, 0], ["Na", "4i", 0.166, 0, 0.586], ["Na", "4i", 0.2662, 0, 0.8748], ["V", "4i", 0.467, 0, 0.6964], ["N", "2d", 0, 0.5, 0.5], ["N", "4i", 0.1248, 0, 0.2904], ["N", "4i", 0.4002, 0, 0.154]], "relaxed_in": "r²SCAN", "before_relaxation": {"source": "a calculated one from the Alexandria database", "space_group": "C2/m", "cell": {"a": 11.205, "b": 3.223, "c": 8.878, "beta": 104.78}, "sites": [["Na", "2a", 0, 0, 0], ["Na", "4i", 0.1647, 0, 0.5837], ["Na", "4i", 0.2665, 0, 0.8746], ["V", "4i", 0.4674, 0, 0.6964], ["N", "2d", 0, 0.5, 0.5], ["N", "4i", 0.1231, 0, 0.2901], ["N", "4i", 0.3996, 0, 0.1545]]}}, "notes_on_the_results": {"notes": ["Through its 6 N, Na1 shares edges with 10 Na and 4 V, and corners with 14 Na (Na–N–Na 124 to 164°). Through its 7 N, Na2 shares faces with 3 Na, edges with 6 Na and 5 V, and corners with 11 Na and 2 V. Through its 5 N, Na3 shares a face with 1 Na, edges with 9 Na and 1 V, and corners with 6 Na (Na–N–Na 123 to 143°) and 5 V. Through its 4 N, V shares edges with 8 Na, and corners with 7 Na and 3 V (V–N–V 113 to 180°).", "The relaxed crystal is itself among the listed phases, one from Alexandria.", "No moments survive from a start with parallel spins.", "The band gap is indirect, from Γ to a point near k = (0.92, 0.38, 0). The least direct gap lies at a point near k = (0.82, 0.35, 0.01). Here k is in the reciprocal axes of the conventional cell."]}, "run_times": {"relaxation_and_ground_state": ["The learned potential PET-OMat, first guess at the structure, which DFT may not use (12 atoms): 10 s on 4 vCPUs (AMD EPYC).", "r²SCAN single point, 2 runs (12 atoms): 11 s (80 k-points, spin-polarised) and 13 s (288 k-points) on 4 vCPUs (AMD EPYC).", "r²SCAN relaxation (12 atoms, 80 k-points, 7 steps): 7 s on 16 vCPUs (AMD EPYC).", "r²SCAN single point with band energies (12 atoms, 80 k-points, bands at 133 k-points): 6 s on 16 vCPUs (AMD EPYC).", "r²SCAN single point with band energies (12 atoms, 80 k-points, bands at 62 k-points): 12 s on 4 vCPUs (AMD EPYC).", "Together these used 6.5 vCPU-minutes."]}}